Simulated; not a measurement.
{"formula": "Zr2Co2Ge2C", "space_group": "C2/m", "property": "magnetic ground state among collinear orders", "method": {"name": "r²SCAN", "program": "dft", "known_error": "On metals of V to Ni other than oxides and halides in our tests, it told rightly whether a magnet has a net moment or is an antiferromagnet in 82 of 96, made strong magnets' net moments 14% too large on average, and gave moments to 13 of 22 that have no magnetic order. Its competing phases and elements may have used any of our builds. Put on one zero, their energies agreed within 0.13 meV per atom in nine of ten, but about one magnetic run in fifty ended in another state."}, "notes": ["The moments are spins alone, and a site's is that within a sphere whose radius is about 0.4 of its atom's shortest bond.", "The polarisation is averaged over about 0.1 eV.", "Moments that are too large can reverse the polarisation's sign, as they do in iron.", "r²SCAN puts the magnetic metals Cr, Fe and Co too low in energy beside many of their compounds, so one that has been made can seem unstable, most of all where that element is among its competing phases.", "In our tests r²SCAN made most magnetic metals' net moments too large, a few by over half. A weak moment can be several times too large, and even a large one may not be real."], "caution": "Some of these results are doubtful; see the notes after them.", "values": {"magnetic_order": "ferromagnetic", "kind_of_order_is_decided_in_this_method": true, "net_moment_μB_per_formula_unit": 2.05, "magnetisation_T": 0.24, "site_moments_μB": {"Zr": 0.07, "Co": 0.88}, "spin_polarisation_at_fermi_level_percent": 7, "list_of_orders": [{"order": "parallel spins", "energy_meV_per_magnetic_atom": 0}, {"order": "spins opposed in none of the Co–Co pairs at 2.70 Å, none at 3.58 Å, all at 5.14 Å and all at 6.13 Å", "energy_meV_per_magnetic_atom": 12.9}, {"order": "spins opposed in none of the Co–Co pairs at 2.70 Å, all at 3.58 Å, none at 5.14 Å and all at 6.13 Å", "energy_meV_per_magnetic_atom": 19.6}, {"order": "spins opposed in none of the Co–Co pairs at 2.70 Å, all at 3.58 Å, all at 5.14 Å and none at 6.13 Å", "energy_meV_per_magnetic_atom": 27}, {"order": "spins opposed in all of the Co–Co pairs at 2.70 Å, none at 3.58 Å, none at 5.14 Å and all at 6.13 Å (0.4 μB on Co)", "energy_meV_per_magnetic_atom": 76}]}, "structure": {"cell": {"a": 10.371, "b": 3.712, "c": 6.493, "beta": 126.88}, "sites": [["Zr", "4i", 0.4413, 0, 0.715], ["Co", "4i", 0.2, 0, 0.089], ["Ge", "4i", 0.1535, 0, 0.6843], ["C", "2a", 0, 0, 0]], "relaxed_in": "r²SCAN", "starting_structure": "a calculated one from the Alexandria database"}, "ground_state": {"method": "r²SCAN", "program": "dft", "energy_above_hull_meV_per_atom": 64}, "notes_on_the_results": {"notes": ["By their coarse meshes of k-points, the list's energies can be several meV off.", "This is the lowest state found from 14 collinear starts. The list's distances and energies, per Co, are from rougher runs with fewer k-points, on the structure relaxed from parallel spins. With the two compared states relaxed and with the full k-points, the best other state lies 10.4 meV per Co higher. The list leaves out further states, from +35 up."]}}